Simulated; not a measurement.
{"stack_from_the_bottom_up": "W(110) | about 12 H atoms per nm² | W(110)", "subject": "The electrical resistance and the adhesion of a join that holds foreign atoms, such as an etch, a precursor or the air leaves, as at the floor of a via in a chip's wiring.", "series": ["Conductors on both sides of about 12 H atoms per nm² (what changes is the conductor)", "H between two crystals of W(110) (what changes is its amount)", "About 12 foreign atoms per nm² between two crystals of W(110) (what changes is their element)"], "method": {"structure": "Plane-wave PAW r²SCAN in our DFT code, at 0 K, with a smooth cutoff centred on 510 eV and no spin–orbit coupling. The slab has 86 atoms and 57 Å², with vacuum beyond it and a dipole correction. Its crystals share one plane lattice, at which each bulk was relaxed along the normal. Each lead's outer planes keep that bulk's spacing, and the upper ones move as one block. The rest was relaxed with 14 k-points in the plane and 0.2 eV of Gaussian smearing, without spin.", "search": "The learned potentials PET-MAD-XS and PET-MAD proposed forms, in 2,250 relaxations and short anneals. Those varied each crystal's translation and twin, the foreign atoms' places, and the number of each lead's atoms at its face (by whole formula units), which come from or go to its bulk. The first, independent searches ended 0.01, 0.03, 0.04 and 0.09 J/m² over PET-MAD's lowest, and others went on from their forms, so a lower one may well exist. r²SCAN relaxed 12 forms, and the lowest that kept both leads' crystals whole is given. The faces, their orientation and the repeat were chosen, and the foreign atoms were kept at the join and from forming a gas's molecules, so their loss wasn't tried.", "resistance": "Landauer transmission at zero bias between two semi-infinite perfect crystals, from plane-wave PAW DFT in our DFT code, in r²SCAN, PBEsol, LAK (the meta-GGA of Lebeda, Aschebrock and Kümmel) and PBEsol+SOC (with spin–orbit coupling), all on one structure. The junction's potential comes from a slab of 166 atoms, with about 15 Å or more of each crystal, k-points that span 38 Å or more, a Gaussian smearing of 0.1 eV and no search for lower electronic states. Each crystal's potential comes from a bulk run of its own. The plane waves fade out smoothly around 510 eV in r²SCAN, 480 eV in PBEsol, 570 eV in LAK and 480 eV in PBEsol+SOC. The conductance per area, G, is averaged over the electrons' energies at 300 K, with the atoms at rest, and is summed over 652 inequivalent k-points in r²SCAN, which the program refined. With G₁ and G₂ the perfect crystals' ballistic conductances, the specific resistance is 1/G − (1/G₁ + 1/G₂)/2, a formula that takes the arriving electrons' directions to be randomised. 1 fΩ m² is 10⁻¹⁵ Ω m².", "adhesion": "The work of separation is the least that was found for a cut at the join, with the foreign atoms free to take any place on either face, so a fast crack may need more. The leads' atoms only relax after each such move, though that can rebuild a face. None comes from or goes to the bulk on parting, so the faces keep any vacancies of the join. The potentials relaxed 1,174 partings, and r²SCAN their best 6. Those came from two independent searches, whose works differed by 0.03 J/m² (0.6%). They tried other places for the foreign atoms only in cuts that ran among them or within about a plane of the nearest, though then from any depth, and only relaxed the other cuts. Each half keeps the stack's plane lattice, and was shaken and relaxed by r²SCAN, with no other search for reconstructions. The energies are single points with 30 k-points and 0.15 eV of smearing, extrapolated to none, each with a search for lower electronic states, which tries other magnetic orders in r²SCAN only. PBEsol and RPBE use r²SCAN's structures, scaled evenly to their own mean volume of the two leads."}, "checks_and_errors": {"resistance": "This method missed its lab check. On sharp joins of 27 pairs of elemental metals, the main method differed from the resistances measured in cold, mostly sputtered multilayers by a factor of 1.8 on average, with 16 too high, and several off by over threefold. A magnet counted by a quarter of the sum of its two spins' resistances. Without the 4 pairs that mix most in those samples the mean factor was 1.6. Where two pairs' measurements differ by over 75%, it ordered them rightly 83% of the time. Through a layer of h-BN it was many orders of magnitude under the one measurement, whose transferred sheet may not have been in clean contact. We found no usable measurement for a conducting liner, a residue or a compound's join. As a second code, SIESTA with TBtrans repeated 88 of our smaller junctions in PBEsol, on the same structures and by the same formula. Of those, 53 had a liner or residue, and 81 were drawn at random. It gave no result on 2 more. It hadn't finished 2 more. Our DFT code's whole resistance differed from SIESTA's by a median 1.9%, and by at most 17%.", "adhesion": "Works of adhesion missed our lab check, on 12 similar pairs, nearly all with Cu. Clean cells at 0 K differed from the measurements, most of which were made hot, by 99% of their size on average (10 too high).", "our_tests_of_these_stacks": "In 12 stacks, longer leads with refined k-points moved the resistance by under 4%, but by 9% through graphene. In eight, denser k-points moved the work by under 1%. The structure is far less sure. Nearly tied forms have differed twofold in resistance. In ten such joins a repeat of 1.6 to 2 times the area, with nearly the same amount, changed the resistance by a median 11% and by up to 33%. It changed the work by a median 11% and by up to 43%, except that the weakest join's doubled. Those changes include any misses of the searches. In 12 drawn at random, a search of twice the effort from another seed ended over 0.01 J/m² lower twice and higher twice, by up to 0.09 J/m² (about 4% of a typical work). ", "limits": "A join with foreign atoms is in the lowest form that was found with the conductors' faces free to rearrange, and not as a process would leave it. Leads of one conductor are aligned or twinned, so their clean join has no ordinary grain boundary and little or no resistance, whereas two conductors' has its own. The repeat is too small for wide islands. Semilocal functionals can make an oxide or a halide conduct too well."}, "layers_in_r²SCAN": {"lower W": {"crystal": "bcc", "surface_cells": 8, "principal_strains_in_the_plane_percent": [0.0, 0.0], "strain_along_the_normal_percent": 0.0}, "H": {"atoms": {"H": 7}, "atoms_per_nm2": 12.3, "range_of_their_heights_A": 2.57}, "upper W": {"crystal": "bcc", "surface_cells": 8, "principal_strains_in_the_plane_percent": [0.0, 0.0], "strain_along_the_normal_percent": 0.0, "least_angle_between_its_closest_rows_and_those_of_the_crystal_below_deg": 0}, "the_conductor's_atoms_at_the_join_beyond_two_perfect_faces": -1}, "resistance": {"by_method": {"r²SCAN": {"specific_resistance_fOhm_m2": 0.471, "conductance_per_fOhm_m2": 0.5822, "perfect_crystal's_ballistic_conductance_per_fOhm_m2": 0.802, "percent_of_channels_reflected": 27.4, "program's_estimate_of_the_k_sum's_error_in_the_conductance_percent": 0.8}, "PBEsol": {"specific_resistance_fOhm_m2": 0.433, "conductance_per_fOhm_m2": 0.6424, "perfect_crystal's_ballistic_conductance_per_fOhm_m2": 0.89, "percent_of_channels_reflected": 27.8, "change_in_the_resistance_on_every_other_k_point_percent": 0.0}, "LAK": {"specific_resistance_fOhm_m2": 0.487, "conductance_per_fOhm_m2": 0.52, "perfect_crystal's_ballistic_conductance_per_fOhm_m2": 0.697, "percent_of_channels_reflected": 25.3, "change_in_the_resistance_on_every_other_k_point_percent": 3.0}, "PBEsol+SOC": {"specific_resistance_fOhm_m2": 0.534, "conductance_per_fOhm_m2": 0.5354, "perfect_crystal's_ballistic_conductance_per_fOhm_m2": 0.75, "percent_of_channels_reflected": 28.6, "program's_estimate_of_the_k_sum's_error_in_the_conductance_percent": 0.8}}, "range_across_methods_as_percent_of_their_mean": 21.1, "what_it_adds_to_a_via_of_10_by_10_nm_in_r²SCAN_ohm": 4.71}, "adhesion": {"the weakest cut": {"work_of_separation_J_m2": {"r²SCAN": 4.8, "PBEsol": 5.06, "RPBE": 4.07}, "H_atoms_on_each_half": {"lower": 6, "upper": 1}, "outer_layers_of_each_relaxed_half_ending_at_its_face": {"lower": "8 W / 7 W / 6 H", "upper": "8 W / 8 W / 1 H"}, "work_functions_of_the_parted_faces_in_r²SCAN_eV": {"lower half": 4.68, "upper half": 4.83}}}, "other_low_forms": [{"r²SCAN_energy_over_the_given_form_J_m2": 0.041, "r²SCAN_specific_resistance_fOhm_m2": 0.49}, {"r²SCAN_energy_over_the_given_form_J_m2": 0.049, "r²SCAN_specific_resistance_fOhm_m2": 0.494}], "with_copper_for_comparison": {"Cu(111) | about 12 H atoms per nm² | Cu(111)": {"specific_resistance_fOhm_m2": {"r²SCAN": 0.268, "PBEsol": 0.244, "LAK": 0.289}, "work_of_separation_J_m2": {"r²SCAN": 1.81, "PBEsol": 2.08, "RPBE": 1.16}}}, "bonds_and_charges_in_r²SCAN": {"H": {"its_atoms": {"H": {"atoms": 7, "mean_bader_charge_e": -0.43}}, "their_neighbours": {"H-H": {"shortest_A": 1.61}, "H-W": {"shortest_A": 1.82, "within_2.11_A": {"for_each_atom": 3.0, "mean_A": 1.91}}}, "the_leads'_atoms_within_its_range_of_heights": {"W": {"atoms": 7, "mean_bader_charge_e": 0.19}}, "the_leads'_atoms_that_it_touches_beyond_that_range": {"W": {"atoms": 8, "mean_bader_charge_e": 0.16}}}, "the leads' deeper relaxed planes": {"lower W": {"W": {"atoms": 16, "mean_bader_charge_e": 0.01}}, "upper W": {"W": {"atoms": 12, "mean_bader_charge_e": 0.03}}}, "net_bader_charge_e_per_nm2": {"H": -5.3}}, "notes": ["From the bottom up, the repeat's layers of atoms around the H are 8 W / 8 W / 1 H / 7 W + 3 H (over 0.7 Å) / 3 H / 8 W / 8 W, with 2.2, 0.8, 1.4, 0.9, 1.5 and 2.2 Å between their mean heights. The plane there that the fewest bonds between the leads' atoms cross has 88% as many as in the lower crystal, counting a bond as fading from 2.83 to 3.16 Å."], "structure": {"about": "The relaxed slab. Its first 16 atoms and its next 16 are perfect crystal, which the lower and the upper lead continue.", "cell_A": [[7.7624, 0.0, 0.0], [2.5875, 7.3185, 0.0], [0.0, 0.0, 34.0]], "atoms_A": [["W", 5.175, 3.659, 8.741], ["W", 5.175, 6.404, 8.741], ["W", 2.587, 1.83, 8.741], ["W", 2.587, 4.574, 8.741], ["W", 0.0, 0.0, 8.741], ["W", 7.762, 2.744, 8.741], ["W", 7.762, 5.489, 8.741], ["W", 5.175, 0.915, 8.741], ["W", 6.469, 4.574, 6.5], ["W", 3.881, 0.0, 6.5], ["W", 3.881, 2.744, 6.5], ["W", 3.881, 5.489, 6.5], ["W", 1.294, 0.915, 6.5], ["W", 1.294, 3.659, 6.5], ["W", 9.056, 6.404, 6.5], ["W", 6.469, 1.83, 6.5], ["W", 6.445, 4.602, 24.517], ["W", 6.445, 1.858, 24.517], ["W", 9.032, 6.432, 24.517], ["W", 9.032, 3.687, 24.517], ["W", 1.27, 0.943, 24.517], ["W", 3.857, 5.517, 24.517], ["W", 3.857, 2.773, 24.517], ["W", 3.857, 0.028, 24.517], ["W", 7.739, 5.517, 26.757], ["W", 7.739, 2.773, 26.757], ["W", 7.739, 0.028, 26.757], ["W", 2.564, 4.602, 26.757], ["W", 2.564, 1.858, 26.757], ["W", 5.151, 6.432, 26.757], ["W", 5.151, 3.687, 26.757], ["W", 5.151, 0.943, 26.757], ["W", 1.309, 0.882, 15.448], ["W", 1.314, 3.687, 15.429], ["W", 9.055, 6.403, 15.485], ["W", 6.449, 1.824, 15.46], ["W", 6.447, 4.604, 15.459], ["W", 3.877, 0.002, 15.475], ["W", 3.889, 2.74, 15.48], ["W", 3.88, 5.488, 15.479], ["W", 2.593, 1.827, 13.219], ["W", 2.587, 4.574, 13.231], ["W", 0.001, -0.006, 13.222], ["W", 7.76, 2.746, 13.211], ["W", 7.761, 5.495, 13.225], ["W", 5.178, 0.917, 13.237], ["W", 5.173, 3.661, 13.226], ["W", 5.175, 6.404, 13.23], ["W", 3.881, 2.743, 10.992], ["W", 3.882, 5.488, 10.983], ["W", 1.295, 0.913, 10.986], ["W", 1.295, 3.66, 10.985], ["W", 9.056, 6.404, 10.992], ["W", 6.467, 1.829, 10.986], ["W", 6.468, 4.575, 10.987], ["W", 3.882, 0.0, 10.983], ["W", 5.144, 3.685, 17.749], ["W", 5.133, 0.906, 17.753], ["W", 7.734, 5.556, 17.748], ["W", 2.617, 1.81, 17.749], ["W", 2.584, 7.31, 17.752], ["W", 2.615, 4.62, 17.76], ["W", 5.16, 6.416, 17.751], ["W", 3.853, 2.765, 20.018], ["W", 3.854, 0.019, 20.024], ["W", 6.432, 4.607, 20.054], ["W", 6.43, 1.831, 20.056], ["W", 9.031, 6.438, 20.027], ["W", 9.06, 3.694, 20.081], ["W", 1.278, 0.927, 20.037], ["W", 3.863, 5.517, 20.023], ["W", 5.147, 3.689, 22.274], ["W", 5.155, 0.943, 22.261], ["W", 7.739, 5.523, 22.278], ["W", 7.74, 2.769, 22.277], ["W", 7.743, 0.023, 22.274], ["W", 2.562, 4.6, 22.264], ["W", 2.569, 1.851, 22.275], ["W", 5.153, 6.432, 22.268], ["H", 1.509, 3.164, 17.196], ["H", 0.766, 1.696, 18.383], ["H", 6.982, 3.884, 17.102], ["H", 6.721, 3.209, 18.804], ["H", 8.563, 4.043, 18.341], ["H", 6.793, 1.66, 17.392], ["H", 8.076, 2.297, 16.239]]}, "run_times": ["r²SCAN relaxation of a bulk crystal, in our DFT code (1 atoms): 4 s on 8 vCPUs (AMD EPYC).", "r²SCAN relaxation of the bulk crystals on their common plane lattice, in our DFT code (1 atoms): 9 s on 16 vCPUs (AMD EPYC).", "search for the stack's forms with the learned potentials PET-MAD-XS and PET-MAD, 7 runs (86 atoms): 1,046 to 2,541 s each on 16 vCPUs (AMD EPYC, Intel Xeon).", "r²SCAN relaxation of the stack, in our DFT code, 12 runs (86 atoms): 257 to 989 s each on 16 vCPUs (AMD EPYC, Intel Xeon, Intel Xeon 6975P-C).", "r²SCAN single point of a strained bulk crystal, in our DFT code (1 atoms): 14 s on 16 vCPUs (AMD EPYC).", "r²SCAN single point, in our DFT code, 5 runs (33 to 86 atoms): 390 to 1,550 s each on 16 vCPUs (AMD EPYC, Intel Xeon, Intel Xeon 6975P-C).", "search for the weakest cut with the learned potentials PET-MAD-XS and PET-MAD, 2 runs (86 atoms): 202 to 297 s each on 16 vCPUs (AMD EPYC, Intel Xeon).", "r²SCAN relaxation of one of the parted halves, in our DFT code, 12 runs (33 to 53 atoms): 51 to 229 s each on 16 vCPUs (AMD EPYC, Intel Xeon).", "PBEsol relaxation of a bulk crystal, in our DFT code (1 atoms): 8 s on 16 vCPUs (AMD EPYC).", "PBEsol single point, in our DFT code, 3 runs (33 to 86 atoms): 153 to 1,270 s each on 16 vCPUs (AMD EPYC, Intel Xeon).", "RPBE relaxation of a bulk crystal, in our DFT code (1 atoms): 7 s on 16 vCPUs (AMD EPYC).", "RPBE single point, in our DFT code, 3 runs (33 to 86 atoms): 165 to 1,101 s each on 16 vCPUs (AMD EPYC, Intel Xeon).", "r²SCAN transmission in our DFT code, 5 runs (166 atoms): 83 to 316 s each on one H100.", "PBEsol transmission in our DFT code (166 atoms): 83 s on one H100.", "LAK transmission in our DFT code (166 atoms): 96 s on one H100.", "PBEsol+SOC transmission in our DFT code, 2 runs (166 atoms): 398 to 1,720 s each on one H100."]}